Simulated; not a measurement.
{"formula": "La2MgZn4Ga3", "space_group": "P-4m2", "property": "optical response and colour of a metal", "method": {"name": "r²SCAN", "program": "dft", "known_error": "In our tests on 21 metals, its reflectance near 633 nm missed the measured one by 4 percentage points in the median, but by 19 to 28 in copper, TiN and AuAl₂, and in an earlier test by 38 in VN."}, "notes": ["The spectrum is that of independent particles, without local fields or spin–orbit coupling. The free electrons' damping isn't calculated, but taken as 0.1 eV. The transitions between bands are smeared by 0.1 eV, and their lifetimes, which would smooth peaks and dips, are left out.", "A reflectance is a flat surface's at normal incidence, and the colour is that of its mirror reflection in daylight. They and ε are means over polarisations. The film is free-standing and has that mean ε, and the sunlight is AM1.5G. The sphere is far smaller than the wavelength, and a value for a range is a mean over photon energy.", "r²SCAN misplaces the f levels of La, so the transitions from or to them are unreliable.", "The lowest plasmon is taken as the first energy at which ε₁ rises through zero with an ε₂ under 2, or under 5 if that zero is sharp. The strongest peak of energy loss can lie far higher. Over 8 eV ε₁ often grazes zero, so the plasmon can be many eV wide, and another zero could have counted. Its energy hasn't been tested against measurement."], "values": {"unscreened_plasma_energy_of_free_electrons_eV": 4.52, "least_unscreened_plasma_energy_over_polarisations_eV": 3.62, "polarisation_of_plasmon_and_onset": "across c", "lowest_plasmon_eV": 13.11, "interband_onset_eV": null, "reflectance_percent": {"450 nm": 56, "550 nm": 55, "633 nm": 56, "650 nm": 55}, "permittivity_at_633_nm": {"ε1": 1.2, "ε2": 23}, "interband_ε2": {"0.5 eV": 50, "0.75 eV": 34, "1 eV": 24, "1.25 eV": 24, "1.5 eV": 23, "2 eV": 23, "3 eV": 15, "5 eV": 7.6}, "colour_CIELAB": {"L*": 79, "a*": 1, "b*": -1, "C*": 1}, "sunlight_absorbed_by_an_opaque_piece_percent": 41, "daylight_through_a_10_nm_film_percent": 21, "width_of_hyperbolic_range_eV": 0.0, "absorption_of_a_small_sphere_in_water_um2_per_um3": {"400 to 700 nm": 14, "700 to 1350 nm": 5.7}, "mean_interband_ε2_from_800_to_2500_nm": 30}, "structure": {"cell": {"a": 4.322, "c": 10.789}, "sites": [["La", "2g", 0, 0.5, 0.2637], ["Mg", "1a", 0, 0, 0], ["Zn", "1c", 0.5, 0.5, 0.5], ["Zn", "1d", 0, 0, 0.5], ["Zn", "2g", 0, 0.5, 0.8587], ["Ga", "1b", 0.5, 0.5, 0], ["Ga", "2g", 0, 0.5, 0.6295]], "relaxed_in": "r²SCAN", "starting_structure": "a calculated one from the Alexandria database"}, "ground_state": {"method": "r²SCAN", "program": "dft", "energy_above_hull_meV_per_atom": 8, "magnetic_order": "none"}, "notes_on_the_results": {"notes": ["The free electrons' plasma energy is 4.52 eV (4.9 across c and 3.6 along c). The plasmon is given for light polarised across c, where the crystal conducts best. That polarisation's ε₁ first rises through zero at 1.15 eV, but with an ε₂ of 22 that is too damped to count as a plasmon. The lowest zero that is sharp, or has little loss, is the plasmon at 13.11 eV.", "For light polarised across c, the ε₂ of the transitions between bands is already over 1 at 0.3 eV, the lowest energy that is looked at, so no onset is given. A clear window, in which it stays under 1 just above the plasmon, is looked for only where the plasmon lies under 5 eV.", "At 633 nm, by axis, ε is 2.6 + 25i across c and −1.6 + 20i along c.", "The absorption of a small sphere of it in water has no strong, clear peak between 0.5 and 5 eV, but rises to 67 μm² per μm³ by 5 eV. The sphere's plasmon needs ε₁ near −3.5 and a small ε₂.", "From 1.16 eV to 2.28 eV, ε₁ is negative for one polarisation and positive for another. But to count as hyperbolic it has to be larger in size than ε₂ in both, and no such range is 0.05 eV wide. Within that stretch it comes nearest at 1.62 eV, where ε is 4.0 + 22i across c and −4.2 + 23i along c."]}, "run_times": {"this_property": ["r²SCAN single point with independent-particle optics (10 atoms, 294 k-points, 147-point k-mesh for the optics, 143 bands, k·p interpolation between the k-points): 1.8 min on 4 vCPUs (AMD EPYC)."]}}